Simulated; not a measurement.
{"formula": "La2Pt3CuSb4", "space_group": "P-4m2", "property": "optical response and colour of a metal", "method": {"name": "r²SCAN", "program": "dft", "known_error": "In our tests on 21 metals, its reflectance near 633 nm missed the measured one by 4 percentage points in the median, but by 19 to 28 in copper, TiN and AuAl₂, and in an earlier test by 38 in VN."}, "notes": ["The spectrum is that of independent particles, without local fields or spin–orbit coupling. The free electrons' damping isn't calculated, but taken as 0.1 eV. The transitions between bands are smeared by 0.1 eV, and their lifetimes, which would smooth peaks and dips, are left out.", "A reflectance is a flat surface's at normal incidence, and the colour is that of its mirror reflection in daylight. They and ε are means over polarisations. The film is free-standing and has that mean ε, and the sunlight is AM1.5G. The sphere is far smaller than the wavelength, and a value for a range is a mean over photon energy. The dip is the lowest clear local minimum from 390 to 750 nm, and its place is only rough.", "r²SCAN misplaces the f levels of La, so the transitions from or to them are unreliable.", "The lowest plasmon is taken as the first energy at which ε₁ rises through zero with an ε₂ under 2, or under 5 if that zero is sharp. The strongest peak of energy loss can lie far higher. Over 8 eV ε₁ often grazes zero, so the plasmon can be many eV wide, and another zero could have counted. Its energy hasn't been tested against measurement."], "values": {"unscreened_plasma_energy_of_free_electrons_eV": 3.43, "least_unscreened_plasma_energy_over_polarisations_eV": 2.53, "polarisation_of_plasmon_and_onset": "across c", "lowest_plasmon_eV": 14.46, "interband_onset_eV": null, "reflectance_percent": {"450 nm": 50, "550 nm": 52, "633 nm": 49, "650 nm": 48}, "permittivity_at_633_nm": {"ε1": 5.6, "ε2": 18}, "dip_in_reflectance": {"wavelength_nm": 700, "reflectance_percent": 46}, "interband_ε2": {"0.5 eV": 75, "0.75 eV": 49, "1 eV": 23, "1.25 eV": 18, "1.5 eV": 15, "2 eV": 19, "3 eV": 12, "5 eV": 7.8}, "colour_CIELAB": {"L*": 77, "a*": -3, "b*": 1, "C*": 3}, "sunlight_absorbed_by_an_opaque_piece_percent": 45, "daylight_through_a_10_nm_film_percent": 23, "width_of_hyperbolic_range_eV": 0.0, "absorption_of_a_small_sphere_in_water_um2_per_um3": {"400 to 700 nm": 16, "700 to 1350 nm": 7.1}, "mean_interband_ε2_from_800_to_2500_nm": 33}, "structure": {"cell": {"a": 4.673, "c": 10.437}, "sites": [["La", "2g", 0, 0.5, 0.2377], ["Pt", "1a", 0, 0, 0], ["Pt", "2g", 0, 0.5, 0.6242], ["Cu", "1b", 0.5, 0.5, 0], ["Sb", "1c", 0.5, 0.5, 0.5], ["Sb", "1d", 0, 0, 0.5], ["Sb", "2g", 0, 0.5, 0.8752]], "relaxed_in": "r²SCAN", "starting_structure": "a calculated one from the Alexandria database"}, "ground_state": {"method": "r²SCAN", "program": "dft", "energy_above_hull_meV_per_atom": 66, "magnetic_order": "none"}, "notes_on_the_results": {"notes": ["The free electrons' plasma energy is 3.43 eV (3.8 across c and 2.5 along c). The plasmon is given for light polarised across c, where the crystal conducts best. That polarisation's ε₁ first rises through zero at 1.53 eV, but with an ε₂ of 16 that is too damped to count as a plasmon. The lowest zero that is sharp, or has little loss, is the plasmon at 14.46 eV.", "Up to 8 eV, the mean ε₂ of the transitions between bands has a local peak of 20 at 2.2 eV. For light polarised across c, the ε₂ of the transitions between bands is already over 1 at 0.3 eV, the lowest energy that is looked at, so no onset is given. A clear window, in which it stays under 1 just above the plasmon, is looked for only where the plasmon lies under 5 eV.", "At 633 nm, depending on the polarisation, it reflects 50% across c and 46% along c, a contrast of 4 points.", "The absorption of a small sphere of it in water has no strong, clear peak between 0.5 and 5 eV, but rises to 52 μm² per μm³ by 5 eV. The sphere's plasmon needs ε₁ near −3.5 and a small ε₂.", "From 2.29 eV to 4.49 eV, ε₁ is negative for one polarisation and positive for another, and that is the widest of several such stretches. But to count as hyperbolic it has to be larger in size than ε₂ in both, and no such range is 0.05 eV wide. Within that stretch it comes nearest at 4.08 eV, where ε is −1.3 + 8.4i across c and 1.5 + 9.6i along c."]}, "run_times": {"this_property": ["r²SCAN single point with independent-particle optics (10 atoms, 294 k-points, 147-point k-mesh for the optics, 182 bands, k·p interpolation between the k-points): 2.1 min on 4 vCPUs (AMD EPYC)."]}}